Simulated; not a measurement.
{"material": "Al₀.₃₇₅Ga₀.₆₂₅N/Al₀.₀₆₂₅Ga₀.₉₃₇₅N on AlN(0001)", "family": "junctions of wurtzite nitrides and oxides", "design": {"substrate": "AlN", "face": "0001", "first": "Al0.375Ga0.625N", "second": "Al0.0625Ga0.9375N"}, "junction": "Al₀.₃₇₅Ga₀.₆₂₅N/Al₀.₀₆₂₅Ga₀.₉₃₇₅N on AlN(0001)", "substrate": "AlN", "face": "0001", "method": "VASP. Each layer is strained to the substrate's lattice and relaxed in r²SCAN+rVV10. Its band edges are HSE06's, plus the shift that spin–orbit coupling gives the valence edge in r²SCAN. A superlattice of the two, relaxed in r²SCAN, lines them up. An alloy's conduction edge is the centre of its lowest unfolded valley.", "check_against_measurements": {"summary": "Against ten measured wurtzite junctions, all with GaN or ZnO as one side, changes in the barrier for holes were worse than predicting none. That comes from ScAlN on GaN, which missed a second-hand value (Jin et al., 2020, as quoted by Lonergan et al., 2026) by 0.79 eV. Our DFT code gives the same barrier within 0.01, and the cause is unchecked. Scandium was left out of these rules after that was seen. The other nine missed by 0.07 on average, where their measured barriers average only 0.11 and none is over 0.25, so they miss the bar too. Of four barriers for electrons, two came out at about half the measured value, and one at over twice it. Larger barriers are unchecked, and the gaps weren't scored.", "properties": {"barrier for electrons": {"bar": "missed, with only four measured junctions against the six needed, which were 0.18 eV off on barriers that average 0.33", "least_change_taken_as_resolved": "0.35 eV"}, "barrier for holes": {"bar": "missed, with an error in a change of 0.25 eV, or 0.09 without one junction with scandium, where predicting no change has 0.17 and the bar is half of that", "least_change_taken_as_resolved": "0.35 eV"}}, "failed": {"barrier for holes, counting one junction with scandium, which was then left out of the family": "an error in a change of 0.25 eV, against a bar of 0.09 and 0.17 for predicting no change"}}, "limits": "The atoms are at rest and the interfaces abrupt. Each layer is taken as coherent and uniform, whether or not it could be grown so. This method's gaps are mostly too small, by up to about 0.3 eV in cubic III–V compounds, 0.5 in cubic II–VI ones and 0.9 in ZnO, so it can close a narrow gap that is really open. On this polar face the layers' polarisation gives them fields. The barriers are the steps at the interfaces, without those. An alloy's small cell can split its top valence bands without any strain, which lifts its valence edge. The small cell also mixes the valleys, so the conduction edge can lie 0.3 eV above the cell's lowest level, and is then uncertain by about 0.1. The line-up is the mean over two cuts of the alloy's cell, of which the first is shown.", "definition": "A barrier is the step in energy that a carrier meets in passing from the first layer into the second, as the mean of the superlattice's two interfaces. For electrons it is the second layer's conduction edge less the first's, and for holes the first layer's valence edge less the second's.", "barriers_eV": {"HSE06": {"electrons": -0.373, "holes": -0.305}, "HSE06 with spin–orbit coupling": {"electrons": -0.373, "holes": -0.307}}, "alignment_as_calculated": "of type I, with both carriers in the second layer, though its smaller barrier is near enough to zero for the method's error to change the type", "fields_along_0001_in_the_superlattices_layers_MV_per_cm": [1.6, -1.1], "first_layer": {"material": "Al0.375Ga0.625N", "cell": "one special quasirandom structure of 32 atoms", "unstrained_a_by_Vegards_law_A": 3.152, "mean_strain_in_plane_percent": -1.59, "strain_along_growth_axis_percent": 0.94, "mean_tensile_stress_in_plane_GPa": -7.6, "mean_bond_lengths_A": {"Al–N": 1.88, "Ga–N": 1.929}, "band_gap_eV": {"HSE06": 4.134, "HSE06 with spin–orbit coupling": 4.133}, "HSE06_valleys_above_conduction_edge_eV": {"Γ": [0.0], "U": [1.5, 1.5, 1.51], "K": [1.95], "M": [2.58, 2.58, 2.59]}, "r2SCAN_splitting_of_top_two_valence_bands_by_strain_and_the_cells_low_symmetry_eV": 0.017, "structure_before_relaxing": {"cell_A": [[6.204, 0.0, 0.0], [-3.102, 5.373, 0.0], [0.0, 0.0, 10.302]], "symbols": ["Al", "N", "Ga", "N", "Ga", "N", "Al", "N", "Ga", "N", "Al", "N", "Ga", "N", "Ga", "N", "Ga", "N", "Ga", "N", "Ga", "N", "Al", "N", "Ga", "N", "Ga", "N", "Al", "N", "Al", "N"], "positions_A": [[-0.0, 1.791, 1.288], [-0.0, 1.791, 3.219], [1.551, 0.895, 3.863], [1.551, 0.895, 0.644], [-0.0, 1.791, 6.439], [-0.0, 1.791, 8.371], [1.551, 0.895, 9.015], [1.551, 0.895, 5.795], [-1.551, 4.477, 1.288], [-1.551, 4.477, 3.219], [-0.0, 3.582, 3.863], [-0.0, 3.582, 0.644], [-1.551, 4.477, 6.439], [-1.551, 4.477, 8.371], [-0.0, 3.582, 9.015], [-0.0, 3.582, 5.795], [3.102, 1.791, 1.288], [3.102, 1.791, 3.219], [4.653, 0.895, 3.863], [4.653, 0.895, 0.644], [3.102, 1.791, 6.439], [3.102, 1.791, 8.371], [4.653, 0.895, 9.015], [4.653, 0.895, 5.795], [1.551, 4.477, 1.288], [1.551, 4.477, 3.219], [3.102, 3.582, 3.863], [3.102, 3.582, 0.644], [1.551, 4.477, 6.439], [1.551, 4.477, 8.371], [3.102, 3.582, 9.015], [3.102, 3.582, 5.795]]}, "structure_after_relaxing": {"cell_A": [[6.204, 0.0, 0.0], [-3.102, 5.373, 0.0], [0.0, 0.0, 10.3]], "symbols": ["Al", "N", "Ga", "N", "Ga", "N", "Al", "N", "Ga", "N", "Al", "N", "Ga", "N", "Ga", "N", "Ga", "N", "Ga", "N", "Ga", "N", "Al", "N", "Ga", "N", "Ga", "N", "Al", "N", "Al", "N"], "positions_A": [[-0.002, 1.787, 1.276], [-0.003, 1.83, 3.174], [1.545, 0.9, 3.856], [1.513, 0.913, 0.612], [-0.001, 1.796, 6.455], [0.001, 1.753, 8.398], [1.548, 0.896, 9.023], [1.553, 0.899, 5.792], [-1.556, 4.478, 1.284], [-1.52, 4.456, 3.233], [0.002, 3.575, 3.859], [0.002, 3.544, 0.656], [-1.544, 4.475, 6.453], [-1.58, 4.498, 8.402], [0.006, 3.583, 9.019], [0.035, 3.598, 5.761], [3.104, 1.792, 1.258], [3.105, 1.794, 3.199], [4.658, 0.897, 3.867], [4.69, 0.911, 0.602], [3.104, 1.788, 6.479], [3.101, 1.787, 8.437], [4.657, 0.889, 9.01], [4.652, 0.859, 5.815], [1.554, 4.48, 1.285], [1.519, 4.459, 3.228], [3.099, 3.582, 3.881], [3.099, 3.588, 0.578], [1.545, 4.476, 6.447], [1.58, 4.498, 8.344], [3.096, 3.587, 8.996], [3.069, 3.597, 5.827]]}}, "second_layer": {"material": "Al0.0625Ga0.9375N", "cell": "one special quasirandom structure of 32 atoms", "unstrained_a_by_Vegards_law_A": 3.177, "mean_strain_in_plane_percent": -2.36, "strain_along_growth_axis_percent": 1.19, "mean_tensile_stress_in_plane_GPa": -11.5, "mean_bond_lengths_A": {"Al–N": 1.872, "Ga–N": 1.924}, "band_gap_eV": {"HSE06": 3.456, "HSE06 with spin–orbit coupling": 3.453}, "HSE06_valleys_above_conduction_edge_eV": {"Γ": [0.0], "U": [1.89, 1.89, 1.89], "K": [2.5], "M": [3.21, 3.21, 3.21]}, "r2SCAN_splitting_of_top_two_valence_bands_by_strain_and_the_cells_low_symmetry_eV": 0.005, "structure_before_relaxing": {"cell_A": [[6.204, 0.0, 0.0], [-3.102, 5.373, 0.0], [0.0, 0.0, 10.485]], "symbols": ["Al", "N", "Ga", "N", "Ga", "N", "Ga", "N", "Ga", "N", "Ga", "N", "Ga", "N", "Ga", "N", "Ga", "N", "Ga", "N", "Ga", "N", "Ga", "N", "Ga", "N", "Ga", "N", "Ga", "N", "Ga", "N"], "positions_A": [[-0.0, 1.791, 1.311], [-0.0, 1.791, 3.277], [1.551, 0.895, 3.932], [1.551, 0.895, 0.655], [-0.0, 1.791, 6.553], [-0.0, 1.791, 8.519], [1.551, 0.895, 9.175], [1.551, 0.895, 5.898], [-1.551, 4.477, 1.311], [-1.551, 4.477, 3.277], [-0.0, 3.582, 3.932], [-0.0, 3.582, 0.655], [-1.551, 4.477, 6.553], [-1.551, 4.477, 8.519], [-0.0, 3.582, 9.175], [-0.0, 3.582, 5.898], [3.102, 1.791, 1.311], [3.102, 1.791, 3.277], [4.653, 0.895, 3.932], [4.653, 0.895, 0.655], [3.102, 1.791, 6.553], [3.102, 1.791, 8.519], [4.653, 0.895, 9.175], [4.653, 0.895, 5.898], [1.551, 4.477, 1.311], [1.551, 4.477, 3.277], [3.102, 3.582, 3.932], [3.102, 3.582, 0.655], [1.551, 4.477, 6.553], [1.551, 4.477, 8.519], [3.102, 3.582, 9.175], [3.102, 3.582, 5.898]]}, "structure_after_relaxing": {"cell_A": [[6.204, 0.0, 0.0], [-3.102, 5.373, 0.0], [0.0, 0.0, 10.459]], "symbols": ["Al", "N", "Ga", "N", "Ga", "N", "Ga", "N", "Ga", "N", "Ga", "N", "Ga", "N", "Ga", "N", "Ga", "N", "Ga", "N", "Ga", "N", "Ga", "N", "Ga", "N", "Ga", "N", "Ga", "N", "Ga", "N"], "positions_A": [[0.0, 1.791, 1.31], [-0.0, 1.791, 3.197], [1.544, 0.9, 3.923], [1.517, 0.915, 0.663], [0.0, 1.791, 6.551], [-0.0, 1.791, 8.487], [1.549, 0.897, 9.176], [1.549, 0.897, 5.865], [-1.55, 4.478, 1.319], [-1.552, 4.477, 3.258], [-0.0, 3.573, 3.923], [0.0, 3.543, 0.663], [-1.549, 4.479, 6.548], [-1.548, 4.479, 8.492], [-0.0, 3.579, 9.176], [0.0, 3.579, 5.865], [3.102, 1.79, 1.319], [3.102, 1.792, 3.258], [4.66, 0.9, 3.923], [4.687, 0.915, 0.663], [3.102, 1.788, 6.548], [3.102, 1.787, 8.492], [4.655, 0.897, 9.176], [4.655, 0.897, 5.865], [1.55, 4.478, 1.319], [1.552, 4.477, 3.258], [3.102, 3.582, 3.937], [3.102, 3.582, 0.639], [1.549, 4.479, 6.548], [1.548, 4.479, 8.492], [3.102, 3.582, 9.162], [3.102, 3.582, 5.877]]}}, "superlattice_before_relaxing": {"cell_A": [[6.204, 0.0, 0.0], [-3.102, 5.373, 0.0], [0.0, 0.0, 31.14]], "symbols": ["Al", "N", "Ga", "N", "Ga", "N", "Al", "N", "Ga", "N", "Al", "N", "Ga", "N", "Ga", "N", "Ga", "N", "Ga", "N", "Ga", "N", "Al", "N", "Ga", "N", "Ga", "N", "Al", "N", "Al", "N", "Al", "N", "Ga", "N", "Ga", "N", "Al", "N", "Ga", "N", "Ga", "N", "Ga", "N", "Ga", "N", "Al", "N", "Ga", "N", "Ga", "N", "Ga", "N", "Ga", "N", "Ga", "N", "Ga", "N", "Ga", "N", "Ga", "N", "Ga", "N", "Ga", "N", "Ga", "N", "Ga", "N", "Ga", "N", "Ga", "N", "Ga", "N", "Al", "N", "Ga", "N", "Ga", "N", "Ga", "N", "Ga", "N", "Ga", "N", "Ga", "N", "Ga", "N"], "positions_A": [[-0.002, 1.787, 1.276], [-0.003, 1.83, 3.174], [1.545, 0.9, 3.856], [1.513, 0.913, 0.612], [-0.001, 1.796, 6.455], [0.001, 1.753, 8.398], [1.548, 0.896, 9.023], [1.553, 0.899, 5.792], [-1.556, 4.478, 1.284], [-1.52, 4.456, 3.233], [0.002, 3.575, 3.859], [0.002, 3.544, 0.656], [-1.544, 4.475, 6.453], [-1.58, 4.498, 8.402], [0.006, 3.583, 9.019], [0.035, 3.598, 5.761], [3.104, 1.792, 1.258], [3.105, 1.794, 3.199], [4.658, 0.897, 3.867], [4.69, 0.911, 0.602], [3.104, 1.788, 6.479], [3.101, 1.787, 8.437], [4.657, 0.889, 9.01], [4.652, 0.859, 5.815], [1.554, 4.48, 1.285], [1.519, 4.459, 3.228], [3.099, 3.582, 3.881], [3.099, 3.588, 0.578], [1.545, 4.476, 6.447], [1.58, 4.498, 8.344], [3.096, 3.587, 8.996], [3.069, 3.597, 5.827], [-0.002, 1.787, 11.576], [-0.003, 1.83, 13.474], [1.545, 0.9, 14.156], [1.513, 0.913, 10.913], [-1.556, 4.478, 11.584], [-1.52, 4.456, 13.534], [0.002, 3.575, 14.159], [0.002, 3.544, 10.956], [3.104, 1.792, 11.558], [3.105, 1.794, 13.499], [4.658, 0.897, 14.168], [4.69, 0.911, 10.902], [1.554, 4.48, 11.586], [1.519, 4.459, 13.528], [3.099, 3.582, 14.182], [3.099, 3.588, 10.879], [-0.0, 1.791, 16.76], [-0.0, 1.791, 18.648], [1.544, 0.9, 19.373], [1.517, 0.915, 16.114], [0.0, 1.791, 22.001], [-0.0, 1.791, 23.938], [1.549, 0.897, 24.627], [1.549, 0.897, 21.315], [-1.55, 4.478, 16.77], [-1.552, 4.477, 18.708], [-0.0, 3.573, 19.373], [-0.0, 3.543, 16.114], [-1.549, 4.479, 21.999], [-1.548, 4.479, 23.942], [0.0, 3.579, 24.627], [0.0, 3.579, 21.315], [3.102, 1.79, 16.77], [3.102, 1.792, 18.708], [4.66, 0.9, 19.373], [4.687, 0.915, 16.114], [3.102, 1.788, 21.999], [3.102, 1.787, 23.942], [4.655, 0.897, 24.627], [4.655, 0.897, 21.315], [1.55, 4.478, 16.77], [1.552, 4.477, 18.708], [3.102, 3.582, 19.388], [3.102, 3.582, 16.089], [1.549, 4.479, 21.999], [1.548, 4.479, 23.942], [3.102, 3.582, 24.612], [3.102, 3.582, 21.328], [-0.0, 1.791, 27.22], [-0.0, 1.791, 29.107], [1.544, 0.9, 29.833], [1.517, 0.915, 26.573], [-1.55, 4.478, 27.229], [-1.552, 4.477, 29.168], [-0.0, 3.573, 29.833], [-0.0, 3.543, 26.573], [3.102, 1.79, 27.229], [3.102, 1.792, 29.168], [4.66, 0.9, 29.833], [4.687, 0.915, 26.573], [1.55, 4.478, 27.229], [1.552, 4.477, 29.168], [3.102, 3.582, 29.847], [3.102, 3.582, 26.549]]}, "superlattice_after_relaxing": {"cell_A": [[6.204, 0.0, 0.0], [-3.102, 5.373, 0.0], [0.0, 0.0, 31.14]], "symbols": ["Al", "N", "Ga", "N", "Ga", "N", "Al", "N", "Ga", "N", "Al", "N", "Ga", "N", "Ga", "N", "Ga", "N", "Ga", "N", "Ga", "N", "Al", "N", "Ga", "N", "Ga", "N", "Al", "N", "Al", "N", "Al", "N", "Ga", "N", "Ga", "N", "Al", "N", "Ga", "N", "Ga", "N", "Ga", "N", "Ga", "N", "Al", "N", "Ga", "N", "Ga", "N", "Ga", "N", "Ga", "N", "Ga", "N", "Ga", "N", "Ga", "N", "Ga", "N", "Ga", "N", "Ga", "N", "Ga", "N", "Ga", "N", "Ga", "N", "Ga", "N", "Ga", "N", "Al", "N", "Ga", "N", "Ga", "N", "Ga", "N", "Ga", "N", "Ga", "N", "Ga", "N", "Ga", "N"], "positions_A": [[-0.001, 1.794, 1.292], [-0.003, 1.834, 3.185], [1.544, 0.9, 3.869], [1.512, 0.914, 0.643], [-0.0, 1.797, 6.469], [0.001, 1.755, 8.406], [1.548, 0.898, 9.03], [1.552, 0.899, 5.802], [-1.545, 4.474, 1.294], [-1.516, 4.456, 3.242], [0.003, 3.577, 3.876], [0.0, 3.537, 0.629], [-1.544, 4.476, 6.466], [-1.58, 4.5, 8.411], [0.007, 3.585, 9.029], [0.036, 3.6, 5.773], [3.104, 1.789, 1.283], [3.105, 1.793, 3.217], [4.659, 0.897, 3.881], [4.693, 0.915, 0.639], [3.104, 1.79, 6.487], [3.102, 1.79, 8.441], [4.656, 0.89, 9.018], [4.653, 0.859, 5.824], [1.546, 4.476, 1.29], [1.516, 4.458, 3.233], [3.099, 3.584, 3.89], [3.103, 3.584, 0.623], [1.546, 4.477, 6.457], [1.581, 4.499, 8.35], [3.095, 3.588, 9.007], [3.069, 3.6, 5.833], [-0.002, 1.788, 11.576], [-0.002, 1.829, 13.465], [1.54, 0.903, 14.171], [1.514, 0.915, 10.913], [-1.555, 4.482, 11.59], [-1.518, 4.461, 13.534], [-0.001, 3.57, 14.16], [0.002, 3.547, 10.961], [3.103, 1.792, 11.565], [3.102, 1.789, 13.503], [4.663, 0.903, 14.174], [4.69, 0.912, 10.905], [1.553, 4.483, 11.597], [1.516, 4.462, 13.539], [3.102, 3.582, 14.174], [3.098, 3.59, 10.887], [-0.001, 1.797, 16.752], [-0.0, 1.794, 18.641], [1.542, 0.898, 19.362], [1.515, 0.915, 16.117], [-0.0, 1.79, 21.992], [-0.0, 1.79, 23.93], [1.549, 0.896, 24.614], [1.548, 0.896, 21.307], [-1.542, 4.473, 16.755], [-1.548, 4.475, 18.698], [-0.0, 3.573, 19.369], [-0.001, 3.536, 16.055], [-1.55, 4.478, 21.989], [-1.548, 4.478, 23.935], [0.0, 3.579, 24.615], [-0.0, 3.579, 21.311], [3.101, 1.787, 16.769], [3.101, 1.79, 18.706], [4.661, 0.898, 19.362], [4.688, 0.915, 16.119], [3.102, 1.788, 21.986], [3.102, 1.787, 23.933], [4.655, 0.896, 24.615], [4.656, 0.896, 21.307], [1.54, 4.472, 16.755], [1.547, 4.475, 18.698], [3.102, 3.583, 19.373], [3.101, 3.58, 16.104], [1.55, 4.478, 21.989], [1.549, 4.478, 23.935], [3.102, 3.581, 24.604], [3.102, 3.582, 21.316], [0.0, 1.79, 27.205], [0.001, 1.789, 29.091], [1.539, 0.9, 29.829], [1.518, 0.915, 26.563], [-1.549, 4.479, 27.218], [-1.548, 4.479, 29.16], [0.0, 3.568, 29.821], [0.0, 3.542, 26.563], [3.102, 1.788, 27.221], [3.102, 1.787, 29.165], [4.665, 0.9, 29.827], [4.686, 0.915, 26.563], [1.549, 4.478, 27.218], [1.549, 4.478, 29.16], [3.103, 3.583, 29.827], [3.102, 3.581, 26.544]]}, "run_times": ["r²SCAN+rVV10 relaxation of a strained layer in VASP, 2 runs (32 atoms): 836 to 1,339 s each on 16 vCPUs (AMD EPYC, Intel Xeon).", "r²SCAN and HSE06 levels of a strained layer in VASP, 2 runs (32 atoms): 1,508 to 2,061 s each on 16 vCPUs (AMD EPYC).", "r²SCAN levels of a strained layer, without and with spin–orbit coupling, in VASP, 2 runs (32 atoms): 513 to 803 s each on 16 vCPUs (AMD EPYC, Intel Xeon).", "r²SCAN relaxation of the superlattice in VASP, 2 runs (96 atoms): 1,348 to 1,527 s each on 60 vCPUs (Intel Xeon)."]}